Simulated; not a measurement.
{"step": "SiCl4* → SiCl3* + Cl*", "face": "Mo(110)", "about": "Part of a network of reactions for the thermal atomic layer deposition of Mo on itself. The slab was cut from the crystal at rev-vdW-DF2's lattice (a = 3.149 Å), and is 6.7 Å thick, with its lowest 50% of atoms held. In rev-vdW-DF2's tests of this slab with Cl, CO and an adatom, a finer k-mesh than the energies' moved an energy of adsorption by up to 0.03 eV (1.5%), a wider cell (where the site was the same) by 0.02 eV (0.8%), and more held layers by 0.02 eV (0.9%), where the percentages are of those energies' mean size. ", "method": "Plane-wave PAW DFT in our DFT code. rev-vdW-DF2 made the structures and vibrations, from starts that learned potentials proposed, and r²SCAN+rVV10, optB88-vdW and RPBE are single points on those structures. optB88-vdW is close kin to rev-vdW-DF2, so their agreement shows little, and RPBE has no dispersion, so it binds large fragments too weakly. A star marks what is adsorbed. Each fragment is alone in its cell on a clean face, where a film that grows is crowded and rough. Energies are electronic, with no zero-point energy unless they say so. The slab is Mo64, with its lowest 32 atoms held, in a cell of 1.12 nm² by 25 Å, with a dipole correction. Its k-mesh is 2×2 shifted for structures and 3×3 for energies, which are extrapolated from a Gaussian smearing of 0.2 eV. Each energy had a search for lower electronic states. rev-vdW-DF2's also tested for a magnet, and the other methods have spin only where it found one. Wavenumbers are with the slab held still, so by the reduced mass the stretch of a bond to one of its atoms is too low, by up to about half where that atom is much the lighter. Reactants and products are each at their lowest found, and apart, from runs that aren't among those timed here. For a metal complex that any cycle doses, a whole silane, H2, O2, O3 and N2O, that is only among the forms in which it lands from the gas. Free molecules and solids were relaxed in rev-vdW-DF2 too, in cells and meshes of their own, and each method has one cutoff for them and the slab. Atoms count as bonded within 1.22 times the sum of their covalent radii plus 0.1 Å, and hollows of different stacking aren't told apart.", "search": "The learned potential PET-MAD began 18 scans and 40 guesses with the bonds half made, and refined the lowest, which it also tried at 24 other places. Another learned potential climbed from 32 copies of the lowest tops. DFT tried 2 of the lowest paths, and a lower one may exist. Moves between sites and conformers are taken to be faster than the step. One calculator jumped between all these structures, which is the likely cause of any warning on its trajectory's energy.", "known_errors": ["Against 15 barriers of small molecules on Ru, Rh, Ir and NiAl, derived from measurements (three are those of functionals that match molecular beams, one of them RPBE), the mean absolute error was 0.41 eV (46% of the mean size) in rev-vdW-DF2, 0.50 (55%) in r²SCAN+rVV10, 0.35 (39%) in optB88-vdW and 0.16 (18%) in RPBE. On average rev-vdW-DF2 put the 7 from the gas 0.56 eV (77%) too low, the 5 splittings on the surface 0.29 eV (31%) too low and the 3 recombinations 0.28 eV (22%) too high. In rev-vdW-DF2, 29 differences between them of over 0.2 eV (0.87 on average) were 58% off, and 86% had the right sign. So rev-vdW-DF2 missed our pass mark (0.2 eV and 25%, with differences under 50% off and 85% right in sign). RPBE met it. Trends between faces are barely tested. No measured case had a halogen, a precursor or a large ligand, or was on Mo or a silicide.", "A random 162 steps were searched again on PET-MAD alone, about three times as hard and from another seed. In rev-vdW-DF2 its top was over 0.1 eV lower (about 14% of a typical barrier) in 24, and that much higher in 11. Only 10 of the lower ones were converged saddles that lead to the products, and those were at most 0.5 eV lower.", "As a test of the program alone, VASP made r²SCAN+rVV10 single points on the same structures for 1099 steps of smaller fragments without spin. Its barriers differed from our DFT code's by a mean 0.004 eV (0.6% of their mean size), and by at most 0.03."], "outcome": "The top is a saddle that was converged on DFT's forces, with a negative curvature along its mode. DFT relaxations from its two sides gave the structures before and after it. Those could stop at 0.05 eV/Å, so either may be a shelf and no true minimum. The saddle's mode hardly changes the reacting Si–Cl distance, so it's mainly another motion, such as a turn, a slide or an approach to the slab.", "top_above_the_reactants_eV": {"rev-vdW-DF2": 0.05, "r²SCAN+rVV10": 0.06, "optB88-vdW": 0.07, "RPBE": 0.09, "range": "0.04 eV, of values near zero (0.02 eV without RPBE)"}, "top_above_the_free_molecule_eV": {"rev-vdW-DF2": -0.62, "r²SCAN+rVV10": -0.7, "optB88-vdW": -0.63, "RPBE": 0.65, "range": "1.35 eV, 208% of their mean size (0.08 eV without RPBE)", "signs": "differ, but only by RPBE's"}, "reaction_energy_eV": {"rev-vdW-DF2": -2.79, "r²SCAN+rVV10": -2.91, "optB88-vdW": -2.73, "RPBE": -2.62, "range": "0.29 eV, 10% of their mean size (0.18 eV without RPBE)", "signs": "agree"}, "rates": {"about": "By transition-state theory, at kT/h over the highest in free energy of the top and the two sides, with no tunnelling, diffusion or count of equivalent paths. Where two fragments meet, a constant is per site, and is to be multiplied by both coverages. The adsorbate's atoms vibrate harmonically on a rigid slab, with imaginary modes and those under 50 cm⁻¹ raised to that, which understates the entropy of what is loosely bound.", "°C": [200, 300, 400], "forward": {"rev-vdW-DF2_zero_point_change_to_the_top_eV": -0.01, "rev-vdW-DF2_prefactor_over_the_top_at_300_°C_per_s": "2.5e+12", "log10_rate_constant_per_s": {"rev-vdW-DF2": [12.0, 12.1, 12.1], "r²SCAN+rVV10": [11.9, 12.0, 12.0], "optB88-vdW": [11.7, 11.9, 12.0], "RPBE": [11.5, 11.7, 11.8], "range": [0.5, 0.4, 0.3], "range_without_RPBE": [0.3, 0.2, 0.1]}}, "backward": {"rev-vdW-DF2_zero_point_change_to_the_top_eV": 0.01, "rev-vdW-DF2_prefactor_over_the_top_at_300_°C_per_s": "5.9e+12", "log10_rate_constant_per_s": {"rev-vdW-DF2": [-17.5, -12.2, -8.5], "r²SCAN+rVV10": [-18.9, -13.4, -9.5], "optB88-vdW": [-17.1, -11.9, -8.2], "RPBE": [-16.2, -11.1, -7.6], "range": [2.7, 2.3, 1.9], "range_without_RPBE": [1.8, 1.5, 1.3]}}, "from_the_gas": {"about": "Of an ideal gas that is trapped at every collision, and then either leaves or takes this step, on 15 sites a nm².", "collisions_per_site_and_s_at_10_Pa": [6200.0, 5600.0, 5200.0], "log10_chance_per_collision": {"rev-vdW-DF2": [0.0, 0.0, 0.0], "r²SCAN+rVV10": [0.0, 0.0, 0.0], "optB88-vdW": [0.0, 0.0, 0.0], "RPBE": [-10.8, -9.4, -8.4], "range": [10.8, 9.4, 8.4], "range_without_RPBE": [0.0, 0.0, 0.0]}}}, "in_rev-vdW-DF2": {"apart": {"SiCl4*": "Cl to 1 Mo (×3)", "Cl*": "Cl to 3 Mo", "SiCl3*": "Cl to 1 Mo (×2); Si to 3 Mo"}, "along_the_path": {"before": {"eV_against_the_top_on_the_structures_mesh": -0.04, "parting_Si2–Cl5_Å": 2.07, "bonded": "Cl to 1 Mo (×3)"}, "top": {"eV_against_the_top_on_the_structures_mesh": 0.0, "parting_Si2–Cl5_Å": 2.08, "bonded": "Cl to 1 Mo (×3)"}, "after": {"eV_against_the_top_on_the_structures_mesh": -5.07, "parting_Si2–Cl5_Å": 3.44, "bonded": "Cl to 3 Mo (×3); Si to 4 Mo"}}, "at_the_top": {"bonds_to_the_slab_Å": {"Cl1–Mo(s)": [2.7], "Cl4–Mo(s)": [2.64], "Cl5–Mo(s)": [2.64]}, "own_bonds_Å": {"Cl1–Si2": 2.08, "Si2–Cl3": 2.06, "Si2–Cl4": 2.08, "Si2–Cl5": 2.08}, "bader_charge_e": -0.28, "bader_charges_e": {"Cl1": -0.75, "Si2": 2.67, "Cl3": -0.71, "Cl4": -0.75, "Cl5": -0.75}, "work_function_eV": {"clean": 4.84, "with_it": 4.28}, "d_band_centre_of_the_bonded_atoms_when_clean_eV": -0.21, "largest_move_of_a_slab_atom_Å": 0.08, "wavenumbers_cm-1": "120i 39 43 49 79 82 125 136 142 187 192 279 511 512 515", "structure_Å": "Cl1 0.00 0.00 2.69; Si2 1.64 -1.16 3.22; Cl3 1.64 -1.16 5.27; Cl4 3.48 -0.31 2.70; Cl5 1.45 -3.17 2.70; Mo(s) 0.49 -0.35 0.05; Mo(s) 3.21 -0.31 0.08; Mo(s) 1.36 -2.92 0.08"}}, "notes": ["SiCl4* is taken as it lands from the gas, with no full bond from its Si to the slab. A form with one may be much lower, and may be the one in which it lands on another face.", "Past the top further bonds part, to give SiCl* + 3 Cl*, so the path doesn't end at the equation's products, and any backward rate follows only from detailed balance.", "In RPBE the reactant lies above the free molecule at this structure, so that method's rates here mean little."], "run_times": ["a search for a fragment's poses with the learned potential PET-MAD (69 atoms): 185 s on 16 vCPUs (AMD EPYC).", "a search for a step's saddles with the learned potential PET-MAD (69 atoms): 876 s on 16 vCPUs (AMD EPYC).", "rev-vdW-DF2 search for a saddle and its ends in our DFT code, with the learned potential PET-MAD choosing the steps, 2 runs (69 atoms): 653 to 1,306 s each on 16 vCPUs (AMD EPYC, Intel Xeon).", "rev-vdW-DF2 relaxation of a slab in our DFT code (64 atoms): 29 s on 16 vCPUs (AMD EPYC).", "rev-vdW-DF2 single point on a slab in our DFT code, with a search for lower electronic states, 3 runs (64 to 69 atoms): 20 to 353 s each on 16 vCPUs (AMD EPYC).", "r²SCAN+rVV10 single point on a slab in our DFT code, with a search for lower electronic states, 2 runs (64 to 69 atoms): 136 to 166 s each on 16 vCPUs (AMD EPYC).", "optB88-vdW single point on a slab in our DFT code, with a search for lower electronic states, 2 runs (64 to 69 atoms): 41 to 45 s each on 16 vCPUs (AMD EPYC).", "RPBE single point on a slab in our DFT code, with a search for lower electronic states, 2 runs (64 to 69 atoms): 34 to 45 s each on 16 vCPUs (AMD EPYC).", "searches for saddles and their ends with a learned potential, and not DFT (69 atoms): 19 s on one shared H100.", "rev-vdW-DF2 force constants of an adsorbate by finite differences in our DFT code (69 atoms): 410 s on 16 vCPUs (AMD EPYC)."]}